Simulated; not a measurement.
{"formula": "Sr2FeTiO6", "space_group": "Fm-3m", "property": "Bader charges", "method": {"name": "r²SCAN+U (U = 2.5 eV on Fe and 1.4 eV on Ti), with Bader's analysis of the density", "program": "our DFT code", "known_error": "In our tests on over 100 crystals, our DFT code's and VASP's mean charges of an element differed by 0.01 e in the median, and by about 0.3 e at most, in perchlorates, where our DFT code's match a calculation with all the electrons."}, "notes": ["A Bader charge is not an oxidation state: in a salt it's usually smaller, and in an alloy it also counts how the atoms share the space.", "Our own script averages the atoms' charges, and gives any maximum of the density on a bond between two like atoms of a non-metal or metalloid to those atoms.", "Electrons between the atoms, as in an electride, count as an atom's unless the density has a maximum there.", "The remaining notes are on the crystal's structure and ground state.", "r²SCAN+U can choose the wrong magnetic order, or give one to a crystal that really has none."], "caution": "The crystal's structure or ground state is in some doubt; see the notes after the results.", "values": {"mean_charges_e": {"Sr": 1.63, "Fe": 1.98, "Ti": 2.34, "O": -1.26}, "mean_basin_volumes_Å3": {"Sr": 15.3, "Fe": 6.7, "Ti": 6.6, "O": 12.2}}, "structure": {"cell": {"a": 7.771}, "sites": [["Sr", "8c", 0.25, 0.25, 0.25], ["Fe", "4a", 0, 0, 0], ["Ti", "4b", 0.5, 0.5, 0.5], ["O", "24e", 0.2495, 0, 0]], "relaxed_in": "r²SCAN+U (U = 2.5 eV on Fe and 1.4 eV on Ti)", "starting_structure": "a calculated one from the Materials Project"}, "ground_state": {"method": "r²SCAN+U", "program": "our DFT code", "energy_above_hull_meV_per_atom": 36, "magnetic_order": "antiferromagnetic"}, "notes_on_the_results": {"notes": ["The remaining notes are on the crystal's structure and ground state.", "Another structure of this formula, one from the Materials Project in space group P4/mmm, lies 26 meV per atom below the crystal.", "The Fe ions lie on a symmetry axis and, by a rough count from the net moment, may have their d level partly filled, and no run started from a Jahn–Teller distortion that alternates from ion to ion. So r²SCAN+U could have missed a gap that needs such a distortion, or an order of the orbitals or charges.", "The crystal comes out as a metal with its U, which suits insulators: a U favours moments, and an order of charges or orbitals that would open a gap can be missed."]}, "run_times": {"this_property": ["Our DFT code, r²SCAN+U single point with Bader charges (20 atoms, 512 k-points, spin-polarised): 28 s on 16 vCPUs (AMD EPYC)."]}}